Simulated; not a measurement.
{"formula": "BaB2O4", "space_group": "R-3c", "property": "lattice thermal conductivity", "of": {"temperature_K": 600}, "method": {"name": "the phonons' Boltzmann equation with three-phonon, four-phonon and isotope scattering, and wave-like tunnelling between branches, on forces from r²SCAN", "program": "The DFT code, phono3py 4.13 and FourPhonon 1.3, with our own scripts for the force constants", "known_error": "In our tests near 300 K, some in PBEsol, crystals that were too anharmonic for this method or had imaginary modes came out at 0.3 to 4 times the measured value."}, "notes": ["An element's sites are numbered in the order in which the structure lists them.", "Wavevectors q are in the reciprocal axes of the conventional cell.", "The remaining notes are on the crystal's structure and ground state.", "A real form can lie above another if it is made at high pressure or temperature. DFT can also misrank two forms, as r²SCAN puts rutile above anatase, and hcp Co above bcc.", "The gap in r²SCAN is typically 20 to 30% too narrow, by our tests."], "caution": "Some of these results are doubtful; see the notes after them.", "values": {"conductivity_W_per_m_K": null}, "structure": {"cell": {"a": 7.247, "c": 39.425}, "sites": [["Ba", "6a", 0, 0, 0.25], ["Ba", "12c", 0, 0, 0.1506], ["B", "36f", 0.0347, 0.2115, 0.4621], ["O", "36f", 0.0098, 0.2704, 0.7974], ["O", "36f", 0.0333, 0.2051, 0.5388]], "relaxed_in": "r²SCAN", "starting_structure": "a measured one from the Crystallography Open Database"}, "ground_state": {"method": "r²SCAN", "program": "dft", "energy_above_hull_meV_per_atom": 8, "magnetic_order": "none"}, "notes_on_the_results": {"notes": ["The conductivity isn't settled, since the calculation gives its phonons a mean width of 17.5% of their frequencies, counting none as over 100%, which is too wide for the method, whose limit is 8%. That width may be the method's error, since the crystal has stiff bonds, with phonons up to 1534 cm⁻¹, and where such bonds swing, as in a molecular ion, this method can overstate four-phonon scattering. Without four-phonon scattering, whose calculated rates are unsure once they are so high, the mean width would be 4.3%. The fitted force constants give no imaginary phonon.", "The solution itself came to 0.75 W/(m K), as a mean over directions. That and the figures below may be far off, and count as no values. In our tests, crystals that were too anharmonic mostly came out at 0.4 to 0.9 times their measured conductivities, but CuI at 4 times. The force constants were fitted to the forces in 34 randomly displaced supercells, with Born charges found by perturbation theory with r²SCAN.", "By direction, the solution came to 0.88 W/(m K) in the plane of a and b, and 0.48 along c.", "The heat capacity is 2.39 MJ/(m³ K). In displacements as large as classical thermal motion's, the cubic forces are 18% of the harmonic ones. The strongest bonds set that figure, which says little of a loosely held atom. Over all the modes, most of which carry little heat, the phonons' widths are on average 17.5% of their frequencies, and would be 4.3% without four-phonon scattering. Four-phonon collisions make 52% of the scattering of those that carry the heat.", "Half of the heat is carried by phonons below 42 cm⁻¹, and nine tenths below 206, in a spectrum that reaches 1534 and whose widest gap runs from 776 to 963. Half is carried by free paths of over 3.9 nm, in modes that hold 0.72% of the heat capacity. Half is carried by phonons that are faster than 2.1 km/s, and half by those that live longer than 1.9 ps. These medians follow whichever modes still carry the heat, so more scattering can raise them.", "By frequency, in steps of 50 cm⁻¹ from zero, the shares of the heat are 65, 20, 2, 2, 3, 2, 0, 0 and 1%, with 4% above 450. By branch, counted from the lowest at each wavevector, the first 6 carry 14, 13, 7, 21, 16 and 3%, and the other 120 together 26%.", "These are the 8 modes with the largest shares of the heat on this mesh of 147 wavevectors, each with its number of equivalent wavevectors, its frequency, speed and lifetime, and their joint share: branch 4 at q = (1/7, 0, 0), ×6, 43 cm⁻¹, 5.2 km/s, 2.9 ps, 12.4%; branch 5 at q = (0, 0, 1), a wave that triples the cell, ×2, 28 cm⁻¹, 3.1 km/s, 11 ps, 7.9%; branch 5 at q = (0, 1/7, 1), ×6, 43 cm⁻¹, 4.4 km/s, 1.5 ps, 4.7%; branch 2 at q = (1/7, 0, 0), ×6, 22 cm⁻¹, 2.9 km/s, 2.2 ps, 2.9%; branch 1 at q = (1/7, 0, 0), ×6, 11 cm⁻¹, 1.5 km/s, 7.0 ps, 2.5%; branch 1 at q = (0, 1/7, 1), ×6, 25 cm⁻¹, 2.1 km/s, 3.1 ps, 2.3%; branch 1 at q = (1/7, 0, 1), ×6, 22 cm⁻¹, 2.5 km/s, 2.3 ps, 2.2%; branch 1 at q = (1/7, 1/7, 1), ×12, 29 cm⁻¹, 1.9 km/s, 2.1 ps, 2.0%. The modes nearest Γ also stand for the longer waves that the mesh misses, so their shares, and those of the lowest frequencies, depend on the mesh. The four-phonon rates are sampled at random, so the lifetime and share of a mode that is scattered mostly that way can be far off.", "It would be 72% higher without four-phonon scattering, 1% higher with one isotope of each element, and the same by relaxation times, which treat every collision as resisting the flow. Tunnelling between modes gives 61% of it, or 0.46 W/(m K), which is left out of the shares of the heat above. Our own correction for the longest sound waves, which phono3py's mesh samples poorly, gives 6% of the conductivity. In grains of 100 nm, whose walls scatter every phonon, it is 0.72 W/(m K), or 96% as much. Of the heat in those grains, tunnelling aside, half is carried below 43 cm⁻¹ and nine tenths below 222, and the lowest three branches carry 35%. With the bulk crystal's tunnelling, the conductivity within such a grain is 0.86 W/(m K) along a, 0.86 along b and 0.45 along c. Tunnelling isn't calculated again for the mean values without four-phonon scattering, with one isotope of each element and in grains, but is held at 0.46 W/(m K).", "By the fitted force constants, the lowest optical mode at Γ is 35 cm⁻¹, moving the atoms mostly perpendicular to c, with 59% of its kinetic energy on Ba (59% on Ba2), 31% on O (16% on O1 and 15% on O2) and 10% on B; and the lowest mode of the waves that double the cell, at q = (0, 0, 3/2), is 18 cm⁻¹, moving the atoms mostly perpendicular to c, with 62% of its kinetic energy on Ba (42% on Ba2 and 20% on Ba1) and 29% on O (15% on O2 and 14% on O1). Under 40 cm⁻¹ the fit can be off by tens of cm⁻¹, and can hide a weak instability.", "At 600 K its phonons are strongly damped. Heat then also shifts their frequencies, which is left out, and can change the value by a third or more. The widths and the four-phonon share may be too high, and the conductivity too low, since the crystal has stiff bonds, with phonons up to 1534 cm⁻¹, and where such bonds swing, as in a molecular ion, this method can overstate four-phonon scattering.", "A separate calculation of its harmonic spectrum, by frozen waves, found no imaginary mode at its own wavevectors.", "The remaining notes are on the crystal's structure and ground state.", "The crystal lies 8 meV per atom above another structure of this formula, one from our own calculations in space group P2_1/c."]}, "run_times": {"this_property": ["Drawing of randomly displaced supercells: 3 s on 4 vCPUs (AMD EPYC).", "r²SCAN single point, 38 runs: from 10 s (168 atoms, 1 k-point) to 74 s (210 atoms, 4 k-points) on 16 vCPUs (AMD EPYC), summing to 13 min.", "r²SCAN DFPT permittivity and Born charges with their ground state (42 atoms, 25 k-points, further k-points of its own for the field's response): 28 s on 16 vCPUs (AMD EPYC).", "phono3py and FourPhonon, phonon Boltzmann transport with three-phonon scattering and randomly sampled four-phonon processes, after a fit of force constants to given forces (42 atoms, 147 three-phonon q-points): 4.7 min on 16 vCPUs (AMD EPYC).", "Together these used 4.9 vCPU-hours."]}}